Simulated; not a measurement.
{"formula": "CaTa2O(P4O13)(P2O7)", "space_group": "C2/m", "property": "point defect", "of": {"defect": "La on Ca's site"}, "method": {"name": "r²SCAN supercell at one k-point, searched from several starting structures in PBEsol, relaxed in VASP, given its energies by single points in our DFT code, corrected for its size, and set against HSE06's band edges", "program": "VASP 6.6.1 for the supercells' structures, with our DFT code for their energies, our DFT code for the band edges and the permittivity, and pydefect 0.10.1 for the correction", "known_error": "Twenty donors' levels were 0.15 eV from measured ones on average, but the seven deeper than 0.1 eV were 0.4 off and the worst 1.4; formation energies were 0.5 eV off for Schottky and Frenkel pairs, nearly all in halides, and a like calculation of neutral oxygen vacancies was 0.8 eV off. All those tests but the oxygen vacancies' had VASP's energies for the supercells, and not our DFT code's. The cells weren't relaxed again in our DFT code, which would usually change the energies only slightly. A capture's relaxation and emission peak are more sensitive to that."}, "notes": ["Charges from +1 to −1 were calculated, in a supercell of 120 atoms whose images lie 10.6 Å apart. There, at one mean-value k-point, away from Γ, VASP relaxed ten defect structures with PBEsol, and then, with r²SCAN, the best at each charge that the defect held. A relaxation stops, often at its first step in the second functional, once it is predicted to gain under 4 meV more in the first or 8 meV in the second, and that gain is counted. One that runs out of steps may have up to 50 meV left. The size correction (after Kumagai and Oba) uses a static permittivity of 6.7 to 7.9 by axis.", "Only the nearest neighbours are listed, so longer bonds may be left out. In such a compound of Ta, HSE06's gap may be too wide as well as too narrow, and the levels' depths err with it. The edges' error also passes into the formation energies of charged states, and of those with a shallow or localised carrier.", "The remaining notes are on the crystal's structure and ground state.", "In a wide-gap oxide of Ti, V, Nb, Ta, Mo or W, the gap in r²SCAN is typically 0 to 15% below the measured edge of absorption, by our tests."], "caution": "Some of these results are doubtful; see the notes after them.", "structure": {"cell": {"a": 13.312, "b": 10.642, "c": 12.413, "beta": 96.08}, "sites": [["Ca", "4i", 0.2248, 0, 0.6334], ["Ta", "4g", 0, 0.2444, 0], ["Ta", "4i", 0.2867, 0, 0.3209], ["P", "4i", 0.1403, 0, 0.9088], ["P", "4i", 0.3434, 0, 0.043], ["P", "8j", 0.0597, 0.2644, 0.6027], ["P", "8j", 0.1108, 0.2399, 0.267], ["O", "4h", 0, 0.3321, 0.5], ["O", "4i", 0.1265, 0, 0.7896], ["O", "4i", 0.2595, 0, 0.9428], ["O", "4i", 0.2779, 0, 0.4601], ["O", "4i", 0.2974, 0, 0.1463], ["O", "8j", 0.0245, 0.1956, 0.3385], ["O", "8j", 0.0573, 0.2386, 0.1497], ["O", "8j", 0.0943, 0.3815, 0.9722], ["O", "8j", 0.0988, 0.1161, 0.9647], ["O", "8j", 0.1014, 0.3701, 0.6764], ["O", "8j", 0.1306, 0.1702, 0.5689], ["O", "8j", 0.1518, 0.364, 0.2991], ["O", "8j", 0.185, 0.1312, 0.2774]], "relaxed_in": "r²SCAN", "starting_structure": "a guess, made by putting other elements into another crystal's structure, and relaxing or resizing it with learned potentials"}, "values": {"host_band_gap_eV": 4.82, "stable_charges": [1, 0], "further_charges_may_be_stable": true, "transition_levels": [{"charges": "+1/0", "above_valence_band_eV": 3.88, "below_conduction_band_eV": 0.93, "kind": "electron localised at the defect"}], "formation_energy_with_fermi_level_at_valence_band_top_eV": {"+1": -3.05, "0": 0.83}, "formation_energy_with_fermi_level_in_mid_gap_eV": -0.64, "growth_for_these_energies": {"favours_the_defect": "most", "chemical_potentials_from_elements_at_0_K_eV": {"La": -8.1, "Ca": -6.15}, "in_equilibrium_with": ["elemental P", "solid TaO(PO₄) from the Materials Project", "solid CaP₂O₆", "solid LaP₅O₁₄ from the Materials Project"]}, "unpaired_electrons": {"+1": 0, "0": 1}, "capture_of_a_carrier": {"charge_before": 0, "captures": "hole", "zero_phonon_line_eV": 3.88, "relaxation_energy_eV": 0.85, "mean_phonon_energy_meV": 123, "huang_rhys_factor": 6.9, "classical_barrier_to_nonradiative_capture_eV": 2.69, "emission_peak_if_radiative_eV": 3.03, "emission_width_at_300_K_eV": 0.77}}, "ground_state": {"method": "r²SCAN", "program": "our DFT code", "energy_above_hull_meV_per_atom": 0, "magnetic_order": "none"}, "notes_on_the_results": {"notes": ["Aligned by the mean electrostatic potential, HSE06's valence-band top lies 0.81 eV below r²SCAN's, and its conduction-band bottom 0.31 eV above r²SCAN's, whose gap is 3.70 eV with the supercell's settings. These values leave out spin–orbit coupling, which narrows the ground state's gap by 0.04 eV. Unless it is said below, a deep level stays put while those edges move, so its depth changes by that edge's shift.", "The formation energies and levels are from single points in our DFT code with r²SCAN, at the same k-point, on the structures that VASP relaxed: the perfect cell's and the defect's at a charge of +1, and also as the trapped electron distorts it. The elements' energies are our DFT code's too, as the chemical potentials are. The structures, the spins, the orbitals that decide which states count and the relaxation that follows a capture are VASP's. So are r²SCAN's own gap and band edges above, and the energy by which the perfect crystal traps a carrier, which therefore compares only roughly with the energies here.", "At the level (+1/0) the electron is localised on a single Ta (one with 6 O neighbours). Its energy is taken from the orbital that it fills, in the distorted cell with that orbital empty, since r²SCAN would spread it out, and moves with the conduction-band bottom from r²SCAN to HSE06. It isn't known whether the defect can turn negative, since no starting structure put a second electron into the first one's distortion.", "At a charge of +1, it has 6 O at 2.35 to 2.50 Å, where Ca had 6 O at 2.28 to 2.45 Å. At a charge of 0 the defect has the localised electron. 78% of its orbital is on one Ta. The Ta's 6 bonds to O, of 1.94 to 2.00 Å, lengthen by between 0.02 and 0.08 Å.", "At a charge of 0 the defect can capture a hole from the valence-band top, which frees 3.88 eV. The atoms then move, by 1.6 amu^½ Å in mass-weighted distance, and give 0.85 eV to phonons, so the emission peaks at 3.03 eV. Of that relaxation, 0.31 eV is the correction for the cell's size, mostly for the ions' polarisation beyond it. The motion and its forces are only those within the cell. By the forces that set off that motion, the phonons' mean energy is 123 meV, and so the Huang–Rhys factor is 6.9. That makes the band 0.76 eV wide at half its height in the cold, and 0.77 eV at 300 K. The two states' parabolas cross 2.7 eV up, which is the classical barrier to capture without light. Any error in HSE06's gap passes into these energies. Stiff modes rule the phonons' mean energy, so the Huang–Rhys factor is a lower bound. The hole is taken from its band's edge, though by this method it first traps itself in this crystal, by 1.19 eV, which would lower the zero-phonon line by as much. In our tests in GaN, this method's emission peaks were 0.15 to 0.9 eV too low.", "Where La has a partly filled d or f shell, its levels are less sure, since r²SCAN misplaces such a shell. At a charge of −1 the extra electrons spread widely from each of the search's usual starting structures that settled in PBEsol, whose conduction band lies too low. So four distorted starting structures were relaxed again at a k-point where that band lies 0.33 eV higher. None gave a settled structure with those electrons localised in the gap. A DX centre isn't ruled out.", "By this method an electron also traps itself in the perfect crystal, by 0.63 eV, so no more than the rest of its depth binds it to the defect.", "O₂ is taken as no richer than at 1000 K and 1 bar, and all else is at 0 K. With the Fermi level less than 3.05 eV above the valence-band top its energy is below zero, so it would form until it had pushed the Fermi level back."]}, "run_times": {"this_property": ["Our DFT code, r²SCAN single point (60 atoms, 16 k-points): 8 s on 16 vCPUs (AMD EPYC).", "Our DFT code, HSE06 single point with band energies (60 atoms, 9 k-points, bands at 1 k-point): 4.2 min on 32 vCPUs (Intel Xeon).", "Our DFT code, r²SCAN single point with band energies (60 atoms, 30 k-points, bands at 4 k-points): 17 s on 16 vCPUs (AMD EPYC).", "Our DFT code, r²SCAN DFPT Γ-point phonons, permittivity and Born charges with their ground state (60 atoms, 16 k-points, further k-points of its own for the field's response): 7.6 min on 16 vCPUs (Intel Xeon).", "pydefect, finite-size charge corrections, 14 runs: 2 to 4 s each on 4 vCPUs, summing to 33 s.", "Our DFT code, r²SCAN single point, 3 runs (120 atoms, 1 k-point): from 22 s to 1.9 min (charged cell) on 4 vCPUs (Intel Xeon), summing to 4.0 min.", "Our DFT code, r²SCAN single point with band energies (60 atoms, 30 k-points, bands at 12 k-points): 5.7 min on 4 vCPUs (Intel Xeon).", "Its runs, timed or not, include those on the perfect crystal, and any on an element, but not those behind its hull of competing phases."]}}